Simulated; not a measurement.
{"formula": "Co3Sn2S2", "space_group": "R-3m", "property": "Mössbauer parameters", "of": {"nucleus": "119Sn"}, "method": {"name": "r²SCAN", "program": "dft", "known_error": "In our tests its isomer shifts missed 27 measured ones by 0.12 mm/s on average, and its splittings were typically a quarter off, and too large for tin(II)."}, "notes": ["The parameters are for atoms at rest. Velocities are for the γ ray of 23.87 keV. The splitting has the sign of eQVzz, for the excited level's tabulated quadrupole moment Q of −132 mb (Stone, IAEA, INDC(NDS)-0833, 2021). A site's number counts its element's sites in the structure's order.", "The hyperfine field rests on the calculated magnetic order, leaves out its orbital and dipolar parts, and isn't given as a value. At Sb in Pd₂MnSb it was 15% too large (Phys. Rev. C 13, OSTI 7362589).", "The isomer shift is against CaSnO₃ or SnO₂, from the density at the nucleus by a straight line that is fitted to the measured shifts of 27 sites. How well it ranks similar crystals hasn't been tested.", "Spin–orbit coupling is left out, which can move the gradients at and beside Sn. In our tests it moved some heavy elements' by next to nothing, and Bi's in Bi₂Se₃ by over half.", "The gradients are those of the magnetic state, whose order, uneven filling of the orbitals or slight distortion can give a site a gradient or an asymmetry that the structure's symmetry forbids.", "The remaining notes are on the crystal's structure and ground state.", "r²SCAN can give a metal moments that are too large, or that the real one lacks, and can choose the wrong order.", "r²SCAN puts the magnetic metals Cr, Fe and Co too low in energy beside many of their compounds, so this crystal's energy above the hull may be too high."], "caution": "The crystal's structure or ground state is in some doubt; see the notes after the results.", "structure": {"cell": {"a": 5.362, "c": 13.011}, "sites": [["Co", "9d", 0.5, 0, 0.5], ["Sn", "3a", 0, 0, 0], ["Sn", "3b", 0, 0, 0.5], ["S", "6c", 0, 0, 0.2804]], "relaxed_in": "r²SCAN", "starting_structure": "a measured one from the Crystallography Open Database"}, "values": {"sites": {"Sn1": {"isomer_shift_mm_per_s": 2.06, "quadrupole_splitting_mm_per_s": 2.48, "Vzz_1e21_V_per_m2": -30.0, "asymmetry": 0, "Vzz_axis": "along c", "contact_hyperfine_field_T": null}, "Sn2": {"isomer_shift_mm_per_s": 2.04, "quadrupole_splitting_mm_per_s": -3.05, "Vzz_1e21_V_per_m2": 36.8, "asymmetry": 0, "Vzz_axis": "along c (towards a neighbouring S)", "contact_hyperfine_field_T": null}}, "mean_isomer_shift_mm_per_s": 2.05}, "ground_state": {"method": "r²SCAN", "program": "dft", "energy_above_hull_meV_per_atom": 20, "magnetic_order": "ferromagnetic", "kind_of_order_is_decided_in_this_method": false}, "notes_on_the_results": {"notes": ["At Sn1 the calculation gives a contact hyperfine field of +12.7 T, counted as positive along the crystal's net spin moment.", "At Sn2 the calculation gives a contact hyperfine field of +24.0 T, counted as positive along the crystal's net spin moment.", "By Löwdin's projections, Sn1's valence shell holds 1.55 s and 2.54 p electrons, of which the p orbital along the axis of Vzz holds 1.08 electrons, and the two across it 0.73 each on average; Sn2's valence shell holds 1.55 s and 2.57 p electrons, of which the p orbital along the axis of Vzz holds 0.58 electrons, and the two across it 0.99 each on average. These counts move charge from anions to cations, so they compare only between sites with like neighbours, and to about 0.03 electron. In our tests such counts followed large changes of a gradient, but not always those of about 10%. In a few test crystals an s electron was worth about +3.6 mm/s of shift, and a p electron −0.4.", "The remaining notes are on the crystal's structure and ground state.", "The magnetic order is undecided, since the lowest states are too close to rank with confidence."]}, "run_times": {"this_property": ["r²SCAN single point with electric field gradients, 2 runs (7 atoms, spin-polarised): 16 s (12×12×12 k-mesh) and 33 s (16×16×16 k-mesh) on 16 vCPUs (AMD EPYC).", "r²SCAN single point (7 atoms, 1,024 k-points, spin-polarised): 39 s on 4 vCPUs (AMD EPYC).", "Together these used 16 vCPU-minutes."]}}